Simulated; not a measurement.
{"formula": "Ba3BiRu2O9", "space_group": "C2/c", "property": "surface energy and band edges", "of": {"face": "(0 0 1)", "termination": "half a plane of Bi, with O at 1.20 Å beneath it as cut"}, "method": {"name": "r²SCAN on a slab, with HSE06 for the band edges that are marked so", "program": "dft", "known_error": "Magnets with a gap are untested, and on ten faces of other crystals ionisation energies were on average 0.8 eV too low in r²SCAN and 0.4 eV off in HSE06, and up to 1.7 and 1.1 too low."}, "notes": ["The slab was started in the crystal's magnetic order, and no other was tried at the face.", "The band edges are the crystal's own, and leave out the face's states in the gap.", "The moments are sizes, for each element's outermost atoms, however deep those lie. Each is within a sphere whose radius is about 0.4 of its atom's shortest bond, so a change in that bond at the face changes the value by that alone.", "The cut leaves half of one plane on each side, and a face that ends in a whole plane can have very different values.", "The slab's atoms weren't shaken in DFT, so any distortion that orders the orbitals at the face may have been missed. In our tests with a U on six faces whose ions have a choice of orbitals, shaking lowered two surface energies, by 12 and 23%.", "The slab is bare and stoichiometric. A learned potential (PET-OMat) chose its cut and starting positions, from which r²SCAN relaxed it, with its middle held. A reconstruction may have been missed.", "The remaining notes are on the crystal's structure and ground state.", "The magnetic orders were compared without spin–orbit coupling, which is strong on Ru, and can change which is lowest.", "r²SCAN can choose the wrong magnetic order, or give one to a crystal that really has none."], "caution": "Some of these results are doubtful; see the notes after them.", "values": {"surface_energy_J_per_m2": 0.58, "ionisation_energy_eV": 3.62, "electron_affinity_eV": 2.79, "ionisation_energy_hse06_eV": 4.13, "electron_affinity_hse06_eV": 2.37, "gap_at_face_eV": 0.64, "filled_surface_states_above_valence_top_eV": 0.19, "tensile_surface_stress_averaged_over_directions_N_per_m": 0.9, "outer_atoms_move_out_from_slab_middle_A": {"Bi": -0.12}, "moment_within_spheres_of_topmost_atoms_μB": {"Ru": 1.13}, "their_moment_within_spheres_in_the_crystal_μB": {"Ru": 1.38}}, "structure": {"cell": {"a": 5.962, "b": 10.307, "c": 14.76, "beta": 90.95}, "sites": [["Ba", "4e", 0, 0.002, 0.25], ["Ba", "8f", 0.0045, 0.334, 0.6016], ["Bi", "4a", 0, 0, 0], ["Ru", "8f", 0.0106, 0.3332, 0.1635], ["O", "4e", 0, 0.4891, 0.25], ["O", "8f", 0.0276, 0.1742, 0.0945], ["O", "8f", 0.2079, 0.4101, 0.4188], ["O", "8f", 0.2323, 0.2569, 0.2572], ["O", "8f", 0.2393, 0.0903, 0.8993]], "relaxed_in": "r²SCAN", "starting_structure": "a measured one from the Crystallography Open Database", "slab": {"atoms": 120, "thickness_A": 29.5, "surface_cell": {"a": 5.96, "b": 10.31, "gamma": 90.0}}}, "ground_state": {"method": "r²SCAN", "program": "dft", "energy_above_hull_meV_per_atom": 6, "magnetic_order": "antiferromagnetic"}, "notes_on_the_results": {"notes": ["The surface stress isn't converged with thickness: a thinner slab gives 1.2 N/m.", "The cut breaks 13.0 Ba–O (3.08 to 3.33 Å) and 9.8 Bi–O (2.28 to 2.29 Å) bonds per nm², besides 6.5 Ba–O (3.45 Å) contacts, for the two new faces together.", "The values leave out spin–orbit coupling, which takes the crystal's gap from 0.83 to 0.80 eV, and can move both band edges.", "The remaining notes are on the crystal's structure and ground state.", "The ground state's band edges weren't searched for again with spin–orbit coupling, so its gap with that may be too wide.", "Without a U, the gap in r²SCAN of a compound with moments on an open d shell can be several times too narrow."]}, "run_times": {"this_property": ["The learned potential PET-OMat, first guess at the structure, which DFT may not use (30 atoms): 12 s on 4 vCPUs (AMD EPYC).", "The learned potential PET-OMat, screening and relaxations of candidate slabs, 5 runs: from 11 s (at most 96 atoms) to 9.8 min (at most 96 atoms, 12 faces) on 16 vCPUs (AMD EPYC), summing to 18 min.", "r²SCAN relaxation in a fixed cell, 5 runs (spin-polarised, cell with vacuum): from 3.1 min (60 atoms, 12 k-points, 7 steps) to 9.8 min (120 atoms, 6 k-points, 10 steps) on 16 vCPUs (AMD EPYC), summing to 29 min.", "r²SCAN relaxation in a fixed cell, 2 runs (12 k-points, spin-polarised, cell with vacuum): 13 min (120 atoms, 10 steps) and 27 min (180 atoms, 11 steps) on 32 vCPUs (AMD EPYC).", "r²SCAN single point, 10 runs (spin-polarised): from 39 s (60 atoms, 6 k-points, cell with vacuum) to 7.3 min (30 atoms, 528 k-points) on 16 vCPUs, summing to 28 min.", "r²SCAN single point, 2 runs (24 k-points, spin-polarised, cell with vacuum): 11 min (120 atoms) and 25 min (180 atoms) on 32 vCPUs.", "r²SCAN single point with band energies, 4 runs (spin-polarised): from 21 s (30 atoms, 24 k-points, bands at 1 k-point) to 14 min (120 atoms, 15 k-points, bands at 22 k-points, cell with vacuum) on 16 vCPUs (AMD EPYC), summing to 22 min.", "r²SCAN single point with band energies (180 atoms, 24 k-points, bands at 14 k-points, spin-polarised, cell with vacuum): 31 min on 32 vCPUs (Intel Xeon).", "HSE06 single point with band energies (30 atoms, 24 k-points, bands at 5 k-points, spin-polarised): 2.5 min on 16 vCPUs (AMD EPYC).", "HSE06 single point, 2 runs (60 atoms, 6 k-points, spin-polarised, cell with vacuum): 6.7 to 13 min each on 16 vCPUs (AMD EPYC).", "HSE06 single point (120 atoms, 4 k-points, spin-polarised, cell with vacuum): 26 min on 32 vCPUs (Intel Xeon).", "Together these used 103 vCPU-hours.", "These runs were for 3 cuts of its faces together."]}}